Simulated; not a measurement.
{"formula": "CaSb2F8", "space_group": "C2/m", "property": "vacancy", "of": {"defect": "Sb vacancy", "charge": 0}, "method": {"name": "r²SCAN+rVV10 supercell, relaxed in a fixed cell", "program": "dft", "known_error": "In 25 pure metals the vacancy's energy was 0.3 eV from the measured one on average and up to 1.1 eV off, and five vacancies other than O's in compounds with a gap were 0.2 to 1.1 eV too low; no alloy or metallic compound was checked, and of magnetic compounds only two oxides, whose O vacancies were 0.3 and 0.9 eV too high."}, "notes": ["Only the neutral defect was calculated, though in a crystal with a gap a charged one may cost less.", "The values leave out spin–orbit coupling.", "The remaining notes are on the crystal's structure and ground state.", "The gap of a halide in r²SCAN+rVV10 is typically 25 to 35% too narrow, by our tests."], "structure": {"cell": {"a": 9.615, "b": 7.192, "c": 5.158, "beta": 106.9}, "sites": [["Ca", "2a", 0, 0, 0], ["Sb", "4i", 0.3389, 0, 0.6805], ["F", "4i", 0.1377, 0, 0.7041], ["F", "4i", 0.3891, 0, 0.0806], ["F", "8j", 0.1554, 0.2121, 0.2395]], "relaxed_in": "r²SCAN+rVV10", "starting_structure": "a calculated one from the Alexandria database"}, "values": {"formation_energy_with_its_atom_put_in_its_element_eV": null, "element_as": null, "change_of_net_moment_muB": null}, "ground_state": {"method": "r²SCAN+rVV10", "program": "dft", "energy_above_hull_meV_per_atom": 23, "magnetic_order": "none"}, "notes_on_the_results": {"notes": ["Its energy isn't settled. Of the 53 atoms over 5.1 Å away, it moves 12 by more than the 0.5 Å that is allowed. The largest such move is F's 2.04 Å, so the supercell may be too small for it, or the crystal unstable. In a supercell of 88 atoms that repeats every 11.9 Å, the calculation gave 4.64 eV for the vacancy, against rhombohedral Sb (space group R-3m). The cell's net moment changed by 1.00 μB. A lone vacancy's energy in this crystal may be very different, so nothing here counts as a value. A learned potential (PET-OMat) gave DFT its first guess. Eight further starting structures for DFT had a new bond between two of the vacancy's anions, or one anion moved into the empty site. Those gave no clearly lower form."]}, "run_times": {"this_property": ["The learned potential PET-OMat, relaxations of a supercell with a vacancy (87 atoms, 1 defect position): 3.6 min on 16 vCPUs (AMD EPYC).", "r²SCAN+rVV10 relaxation in a fixed cell, 23 runs (4 k-points): from 46 s (87 atoms, spin-polarised, 8 steps) to 4.1 min (87 atoms, 48 steps) on 16 vCPUs (AMD EPYC), summing to 36 min.", "r²SCAN+rVV10 single point, 26 runs: from 8 s (11 atoms, 128 k-points) to 96 s (87 atoms, 16 k-points, spin-polarised) on 16 vCPUs (AMD EPYC), summing to 15 min.", "r²SCAN+rVV10 single point (11 atoms, 32 k-points): 8 s on 4 vCPUs (AMD EPYC).", "Together these used 15 vCPU-hours.", "Its runs, timed or not, include those on the perfect crystal, but not any shared ones behind its element's energy."]}}